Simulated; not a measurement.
{"formula": "YSc12Al3", "space_group": "P4/mmm", "property": "electric field gradients and quadrupole couplings", "method": {"name": "r²SCAN", "program": "dft", "known_error": "In our tests on 74 crystals, none a known magnet or with a U, 83 quadrupole couplings lay typically 10% from the measured ones, but small ones can be far off, and in four salts with nearly degenerate d orbitals Fe's Mössbauer splittings were mostly 1.6 to 3 times too large."}, "notes": ["The gradients are for atoms at rest. Vzz is the tensor's principal value of largest size. A coupling is the size of eQVzz/h, for the isotope's tabulated quadrupole moment Q (Stone, IAEA, INDC(NDS)-0833, 2021). A site's number counts its element's sites in the structure's order.", "The gradients are those of the magnetic state, whose order, uneven filling of the orbitals or slight distortion can give a site a gradient or an asymmetry that the structure's symmetry forbids. Where it makes a site's atoms differ, the largest is given. An NQR line leaves out the hyperfine field of that order, which would split it.", "The remaining notes are on the crystal's structure and ground state.", "r²SCAN can give a metal moments that are too large, or that the real one lacks, and can choose the wrong order."], "caution": "Some of these results are doubtful; see the notes after them.", "values": {"sites": {"Y": {"Vzz_1e21_V_per_m2": -3.61, "asymmetry": 0.0}, "Sc1": {"Vzz_1e21_V_per_m2": -2.82, "asymmetry": 0.0, "isotope": "45Sc", "quadrupole_coupling_size_MHz": 15.0, "highest_NQR_line_MHz": 3.22}, "Sc2": {"Vzz_1e21_V_per_m2": -1.52, "asymmetry": 0.0, "isotope": "45Sc", "quadrupole_coupling_size_MHz": 8.07, "highest_NQR_line_MHz": 1.73}, "Sc3": {"Vzz_1e21_V_per_m2": -1.01, "asymmetry": 0.0, "isotope": "45Sc", "quadrupole_coupling_size_MHz": 5.37, "highest_NQR_line_MHz": 1.15}, "Sc4": {"Vzz_1e21_V_per_m2": 0.97, "asymmetry": 0.97, "isotope": "45Sc", "quadrupole_coupling_size_MHz": 5.18, "highest_NQR_line_MHz": 0.998}, "Sc5": {"Vzz_1e21_V_per_m2": -0.37, "asymmetry": 0.27, "isotope": "45Sc", "quadrupole_coupling_size_MHz": 1.96, "highest_NQR_line_MHz": 0.416}, "Al1": {"Vzz_1e21_V_per_m2": 0.02}, "Al2": {"Vzz_1e21_V_per_m2": 0.31, "asymmetry": 0.0, "Vzz_axis": "along c", "isotope": "27Al", "quadrupole_coupling_size_MHz": 1.11, "highest_NQR_line_MHz": 0.334}}}, "structure": {"cell": {"a": 4.491, "c": 18.379}, "sites": [["Y", "1a", 0, 0, 0], ["Sc", "1c", 0.5, 0.5, 0], ["Sc", "1d", 0.5, 0.5, 0.5], ["Sc", "2h", 0.5, 0.5, 0.2619], ["Sc", "4i", 0, 0.5, 0.1407], ["Sc", "4i", 0, 0.5, 0.3804], ["Al", "1b", 0, 0, 0.5], ["Al", "2g", 0, 0, 0.2595]], "relaxed_in": "r²SCAN", "starting_structure": "a calculated one from the Alexandria database"}, "ground_state": {"method": "r²SCAN", "program": "dft", "energy_above_hull_meV_per_atom": 70, "magnetic_order": "ferrimagnetic", "kind_of_order_is_decided_in_this_method": false}, "notes_on_the_results": {"notes": ["By Löwdin's projections, Al1's p orbital along the axis of Vzz holds 0.97 electrons, and the two across it 0.97 each on average; Al2's p orbital along the axis of Vzz holds 0.96 electrons, and the two across it 0.98 each on average. These counts move charge from anions to cations, so they compare only between sites with like neighbours, and to about 0.03 electron. In our tests an imbalance of under 0.2 electron followed the gradient poorly.", "At Y, Sc1, Sc2, Sc3, Sc4 and Sc5, a coarser mesh of k-points may change the gradient by up to a quarter, or by 0.04 × 10²¹ V/m² where it is small.", "At Al1 the asymmetry comes out as 0.00, with Vzz along c, and 27Al's coupling and highest NQR line as 0.062 and 0.018 MHz. Only Vzz is given as a value, and it shows only that the gradient is near zero, since in a metal so small a one may be mostly the k-mesh's noise.", "Where the asymmetry is near 1, Vzz's sign and axis say little.", "The remaining notes are on the crystal's structure and ground state.", "The magnetic order is undecided, since the lowest states are too close to rank with confidence."]}, "run_times": {"this_property": ["r²SCAN single point with electric field gradients, 2 runs (16 atoms, spin-polarised): 46 s (256 k-points) and 63 s (512 k-points) on 16 vCPUs (AMD EPYC).", "r²SCAN single point (16 atoms, 256 k-points, spin-polarised): 58 s on 16 vCPUs (AMD EPYC).", "Together these used 45 vCPU-minutes."]}}